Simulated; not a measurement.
{"formula": "Na3Ti2VSe6", "space_group": "C2/m", "property": "refractive index and optical absorption", "method": {"name": "r²SCAN by independent particles, moved to HSE06's gap, without excitons, local fields, phonons or spin–orbit coupling", "program": "dft", "known_error": "We have no test on magnets, and in our tests on 54 other crystals with direct gaps over 1.2 eV, it missed the refractive index measured below the gap by 3% on average."}, "notes": ["HSE06 can open a false gap in a magnetic chalcogenide, pnictide or intermetallic compound of V, Cr, Fe, Co or Ni that is really a metal, or make a real gap far too wide: in one of our tests three times the measured one.", "The onsets share the error of HSE06's gap. In our tests on 44 magnetic insulators of 3d metals, HSE06 missed the measured gap, mostly an edge of absorption, by 0.7 eV on average, and was usually too wide.", "Coordinates of k are in the reciprocal axes of the conventional cell.", "The remaining notes are on the crystal's structure and ground state.", "r²SCAN can choose the wrong magnetic order, or give one to a crystal that really has none."], "caution": "Some of these results are doubtful; see the notes after them.", "structure": {"cell": {"a": 6.467, "b": 11.383, "c": 7.232, "beta": 107.41}, "sites": [["Na", "2a", 0, 0, 0], ["Na", "4g", 0, 0.3277, 0], ["Ti", "4h", 0, 0.1518, 0.5], ["V", "2d", 0, 0.5, 0.5], ["Se", "4i", 0.2437, 0, 0.7238], ["Se", "8j", 0.2366, 0.3308, 0.7062]], "relaxed_in": "r²SCAN", "starting_structure": "a calculated one from the Alexandria database"}, "values": {"refractive_index_at_long_wavelengths": 3.07, "electronic_permittivity": 9.44, "refractive_index_at_589_nm": 1.8, "refractive_index_at_589_nm_by_polarisation": {"along a": 1.47, "along b": 1.75, "perpendicular to the ab plane": 2.55}, "birefringence_at_long_wavelengths": 0.835, "birefringence_at_589_nm": 1.083, "abbe_number": null, "onset_of_direct_absorption_at_1_per_μm_eV": 1.09, "onset_above_band_gap_eV": 0.22, "onset_of_direct_absorption_at_10_per_μm_eV": 1.47, "direct_absorption_at_589_nm_per_μm": 20, "efficiency_of_an_ideal_solar_cell_0.5_μm_thick_by_direct_absorption_percent": 24.4}, "ground_state": {"method": "r²SCAN", "program": "dft", "energy_above_hull_meV_per_atom": 0, "magnetic_order": "ferromagnetic", "kind_of_order_is_decided_in_this_method": false}, "notes_on_the_results": {"notes": ["Every transition is moved up by 0.77 eV, which makes the least direct gap 0.96 eV, as in HSE06. The band gap in HSE06 is 0.87 eV, and without phonons nothing is absorbed between the two.", "The transition across r²SCAN's least direct gap, at the zone-boundary point k = (0, 1, 0.5), is forbidden or nearly so: its Kane energy 2|p|²/m is under 0.01 eV. The first transition at that point whose mean Kane energy is 1 eV or more lies 2.95 eV higher.", "Some polarisation reaches 1 per μm at 1.08 eV, and at 1.29 eV all of them do, a spread of 0.21 eV. The first polarisation lies at 6° from a and the last nearly perpendicular to the ab plane, 81° apart.", "Up to 8 eV, the mean ε₂, smoothed by 0.1 eV, has peaks of 9.9 at 1.8 eV, 5.5 at 3.4 eV and 8.2 at 4.8 eV.", "Light of 589 nm lies above the direct gap, so the index there is the real part of a complex one, which we haven't tested and which can change fast with the wavelength. The mean index rises by 0.0104 from 656 to 486 nm, for an Abbe number of 77.5, which doesn't count, since the crystal absorbs at or near those wavelengths.", "Sunlight (AM1.5G) offers 52.1 mA/cm² above the band gap of 0.87 eV, of which a film 500 nm thick on a mirror, with no reflection at its front, absorbs 45.2 by direct transitions. With only the radiative loss of a perfect absorber with that gap, a film's efficiency would be 24.4%. That is as uncertain as the absorption near the edge.", "The shift exceeds the gap that it corrects, so the strength of the absorption near the edge is uncertain. Where that absorption is strong, the index is uncertain too, even at long wavelengths. In a magnet one shift for all transitions is crude, and those within an ion's own shell, which colour many such crystals, are missing.", "The remaining notes are on the crystal's structure and ground state.", "The magnetic order is undecided, since the lowest states are too close to rank with confidence.", "The gap depends on the order: in r²SCAN and on the same k-points, another state, with opposed spins and no net moment, has a gap that is 0.11 eV wider.", "Calculated moments can open a gap as narrow as this crystal's in one that is really a metal, as r²SCAN's do in TaSe₂, though a real gap may also be wider."]}, "run_times": {"this_property": ["HSE06 single point with band energies, 3 runs (12 atoms, 30 k-points, bands at 5 k-points, spin-polarised): 32 to 81 s each on 16 vCPUs, summing to 3.0 min.", "PBEsol+U single point, 6 runs (12 atoms, 18 k-points, spin-polarised): 13 to 21 s each on 4 vCPUs (Intel Xeon), summing to 1.7 min.", "PBEsol+U search for the lowest filling of the orbitals (12 atoms, 18 k-points, spin-polarised, light settings): 2.7 min on 4 vCPUs (Intel Xeon).", "r²SCAN single point with independent-particle optics (12 atoms, 160 k-points, 80-point k-mesh for the optics, 146 bands, k·p interpolation between the k-points, spin-polarised): 32 s on 16 vCPUs (AMD EPYC).", "r²SCAN single point with independent-particle optics (12 atoms, 160 k-points, 1 k-point for the optics, 31 empty bands, spin-polarised): 33 s on 16 vCPUs (AMD EPYC).", "Together these used 83 vCPU-minutes."]}}